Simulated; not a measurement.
{"formula": "SiP", "space_group": "Cmc2_1", "property": "electronic permittivity and Born charges", "method": {"name": "HSE06 perturbation theory, with the ions held, on the structure from r²SCAN+rVV10", "program": "dft", "known_error": "In our tests of HSE06 on 19 crystals without moments, the electronic permittivity was typically 2% from the measured one, and at worst 35% too low."}, "notes": ["Those differ slightly, which adds to the error of any difference between the runs, and can by itself fail a check.", "The indices and the reflectance, at normal incidence, hold well below the gap and above the vibrations, and the polarisability is by Clausius and Mossotti's relation. A single permittivity is a mean over directions, and the single index and the reflectance follow from the mean electronic permittivity. The principal indices are listed lowest first, and the birefringence is their spread.", "Tensors have x along a and y in the plane of a and b, and a Born tensor is that of the atom at its site's listed position, with a row for each direction of the field. An element's sites are numbered in the structure's order.", "The structure's stability wasn't tested in HSE06.", "The remaining notes are on the crystal's structure and ground state.", "The gap in r²SCAN+rVV10 is typically 20 to 30% too narrow, by our tests."], "caution": "Some of these results are doubtful; see the notes after them.", "structure": {"cell": {"a": 3.518, "b": 20.508, "c": 13.829}, "sites": [["Si", "4a", 0, 0.0599, 0], ["Si", "4a", 0, 0.1707, 0.0416], ["Si", "4a", 0, 0.202, 0.6129], ["Si", "4a", 0, 0.205, 0.4438], ["Si", "4a", 0, 0.4326, 0.9288], ["Si", "4a", 0, 0.4356, 0.0981], ["P", "4a", 0, 0.0004, 0.6401], ["P", "4a", 0, 0.1138, 0.3521], ["P", "4a", 0, 0.2311, 0.9018], ["P", "4a", 0, 0.3106, 0.6423], ["P", "4a", 0, 0.3444, 0.1897], ["P", "4a", 0, 0.4589, 0.3993]], "relaxed_in": "r²SCAN+rVV10", "starting_structure": "a measured one from the Crystallography Open Database"}, "values": {"electronic_permittivity": 7.98, "refractive_index": 2.83, "principal_refractive_indices": [2.493, 2.922, 3.033], "birefringence": 0.54, "reflectance_below_the_gap": 0.228, "electronic_polarisability_Å3_per_formula_unit": 6.94, "electronic_permittivity_tensor": [[9.2, 0, 0], [0, 8.54, 0], [0, 0, 6.21]], "born_charges_e": [{"site": "Si1", "mean": 1.22, "tensor": [[1.61, 0, 0], [0, 1.65, -0.08], [0, -0.06, 0.41]]}, {"site": "Si2", "mean": 1.24, "tensor": [[1.62, 0, 0], [0, 1.65, -0.08], [0, -0.08, 0.46]]}, {"site": "Si3", "mean": 1.2, "tensor": [[1.83, 0, 0], [0, 1.43, -0.17], [0, -0.24, 0.34]]}, {"site": "Si4", "mean": 1.18, "tensor": [[1.76, 0, 0], [0, 1.49, 0.42], [0, 0.39, 0.31]]}, {"site": "Si5", "mean": 1.21, "tensor": [[1.84, 0, 0], [0, 1.48, 0.16], [0, 0.3, 0.3]]}, {"site": "Si6", "mean": 1.19, "tensor": [[1.73, 0, 0], [0, 1.53, -0.4], [0, -0.44, 0.3]]}, {"site": "P1", "mean": -1.29, "tensor": [[-1.88, 0, 0], [0, -1.38, -0.37], [0, -0.18, -0.59]]}, {"site": "P2", "mean": -1.07, "tensor": [[-1.71, 0, 0], [0, -1.46, -0.05], [0, -0.01, -0.06]]}, {"site": "P3", "mean": -1.27, "tensor": [[-1.89, 0, 0], [0, -1.36, 0.4], [0, 0.22, -0.55]]}, {"site": "P4", "mean": -1.26, "tensor": [[-1.59, 0, 0], [0, -1.77, 0.12], [0, 0.07, -0.42]]}, {"site": "P5", "mean": -1.11, "tensor": [[-1.72, 0, 0], [0, -1.49, 0.05], [0, 0.07, -0.13]]}, {"site": "P6", "mean": -1.25, "tensor": [[-1.58, 0, 0], [0, -1.78, 0.13], [0, 0.04, -0.38]]}]}, "ground_state": {"method": "r²SCAN+rVV10", "program": "dft", "energy_above_hull_meV_per_atom": 0, "magnetic_order": "none"}, "notes_on_the_results": {"notes": ["Light that passes straight through the layers has indices of 2.922 and 3.033, which differ by 0.111.", "Where the gap without exact exchange is narrow or closed, as it is here, HSE06's electronic permittivity can be far off."]}, "run_times": {"this_property": ["HSE06 single point (24 atoms, 10 k-points): 30 s on 16 vCPUs (AMD EPYC).", "HSE06 DFPT permittivity and Born charges with their ground state, 2 runs (24 atoms): 8.6 min (10 k-points) and 35 min (40 k-points) on 32 vCPUs (AMD EPYC).", "r²SCAN DFPT permittivity and Born charges with their ground state (24 atoms, 10 k-points): 37 s on 16 vCPUs (AMD EPYC).", "r²SCAN DFPT permittivity and Born charges with their ground state (24 atoms, 40 k-points, further k-points of its own for the field's response): 90 s on 16 vCPUs (AMD EPYC).", "Together these used 24 vCPU-hours."]}}